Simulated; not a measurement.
{"series": "On SrF₂(111), one Sr atom takes one acac after another", "what_changes": "their number", "about": "These values are gathered from the members' own records, and the series may have further members that aren't given here. A pair of members is compared in the methods that have both. The methods disagree on it if two put it in opposite orders, each by more than any stated margin, and it's otherwise too close to tell if one is within that margin. Signs are counted likewise. A percentage is null where the mean size is within the margin. Agreement between methods doesn't show that they're right.", "quantities": [{"quantity": "the energy to take up the last ligand from its acid, in eV", "methods_and_checks": ["A model of a step in thermal atomic layer etching. Materials and reagents are varied systematically, so this pair needn't be a known or workable etch. Each value is the energy of its equation's right side less the left, so a large positive one is a very unfavourable step. What isn't in square brackets is a gas. Each gas is the one written molecule, though some would condense or form dimers, as those of Al and Ga do strongly. Plane-wave PAW DFT, with no zero-point terms. Learned potentials proposed the structures, r²SCAN+rVV10 converged them, and any other method is a single point on those. RPBE has no dispersion term, so can put a state that dispersion binds, as it does a large adsorbed molecule, far too high. This sort missed our check against the temperatures at which chlorosilanes and TiCl₄ begin to etch fluoride powders, which tests only an order. Over 17 cases, the energy of an atom's whole removal from one flat face in r²SCAN+rVV10 put 28 of 38 like pairs (74%) in the measured order, where the mark was 75% and chance gives 50%. Those cases rest on seven slabs, and no other ligand or sort of surface was tested. With two or more ligands on the atom, one search alone can miss a far lower form. "], "members": [{"member": "1", "note": "[surface] + Hacac → [Sr with 1 acac] + HF. acac is acetylacetonate.", "r²SCAN+rVV10": 0.4, "HSE06-D3(BJ)": 0.33, "rev-vdW-DF2": 0.54, "RPBE": 1.19, "ωB97M-V": 0.33}, {"member": "2", "note": "[Sr with 1 acac] + Hacac → [Sr with 2 acac] + HF. acac is acetylacetonate. Its own record lists a doubt.", "r²SCAN+rVV10": 0.2, "HSE06-D3(BJ)": 0.19, "rev-vdW-DF2": 0.38, "RPBE": 1.41, "ωB97M-V": 0.13}], "agreement": {"margin": 0.03, "all methods but RPBE": {"on_each_member's_sign": {"agree": 2, "disagree": 0}, "on_each_pair's_order": {"agree": 1, "disagree": 0}}, "all methods": {"on_each_member's_sign": {"agree": 2, "disagree": 0}, "on_each_pair's_order": {"agree": 0, "disagree": 1}}, "HSE06-D3(BJ) against r²SCAN+rVV10": {"on_each_member's_sign": {"agree": 2, "disagree": 0}, "on_each_pair's_order": {"agree": 1, "disagree": 0}, "mean_difference": -0.04, "mean_absolute_difference_as_percent_of_the_mean_size": 13.3, "mean_absolute_difference_in_changes_between_members_as_percent_of_their_mean_size": 30.0}, "rev-vdW-DF2 against r²SCAN+rVV10": {"on_each_member's_sign": {"agree": 2, "disagree": 0}, "on_each_pair's_order": {"agree": 1, "disagree": 0}, "mean_difference": 0.16, "mean_absolute_difference_as_percent_of_the_mean_size": 53.3, "mean_absolute_difference_in_changes_between_members_as_percent_of_their_mean_size": 20.0}, "ωB97M-V against r²SCAN+rVV10": {"on_each_member's_sign": {"agree": 2, "disagree": 0}, "on_each_pair's_order": {"agree": 1, "disagree": 0}, "mean_difference": -0.07, "mean_absolute_difference_as_percent_of_the_mean_size": 23.3, "mean_absolute_difference_in_changes_between_members_as_percent_of_their_mean_size": 0.0}, "RPBE against r²SCAN+rVV10": {"on_each_member's_sign": {"agree": 2, "disagree": 0}, "on_each_pair's_order": {"agree": 0, "disagree": 1}, "mean_difference": 1.0, "mean_absolute_difference_as_percent_of_the_mean_size": 333.3, "mean_absolute_difference_in_changes_between_members_as_percent_of_their_mean_size": 210.0}}}, {"quantity": "the energy for the atom to leave with its ligands, in eV", "methods_and_checks": ["A model of a step in thermal atomic layer etching. Materials and reagents are varied systematically, so this pair needn't be a known or workable etch. Each value is the energy of its equation's right side less the left, so a large positive one is a very unfavourable step. What isn't in square brackets is a gas. Each gas is the one written molecule, though some would condense or form dimers, as those of Al and Ga do strongly. Plane-wave PAW DFT, with no zero-point terms. Learned potentials proposed the structures, r²SCAN+rVV10 converged them, and any other method is a single point on those. RPBE has no dispersion term, so can put a state that dispersion binds, as it does a large adsorbed molecule, far too high. This sort missed our check against the temperatures at which chlorosilanes and TiCl₄ begin to etch fluoride powders, which tests only an order. Over 17 cases, the energy of an atom's whole removal from one flat face in r²SCAN+rVV10 put 28 of 38 like pairs (74%) in the measured order, where the mark was 75% and chance gives 50%. Those cases rest on seven slabs, and no other ligand or sort of surface was tested. With two or more ligands on the atom, one search alone can miss a far lower form. "], "members": [{"member": "1", "note": "[Sr with 1 acac] → [vacancy] + SrF(acac).", "r²SCAN+rVV10": 5.89, "HSE06-D3(BJ)": 5.78, "rev-vdW-DF2": 5.26, "RPBE": 3.5, "ωB97M-V": 5.96}, {"member": "2", "note": "[Sr with 2 acac] → [vacancy] + Sr(acac)₂. Its own record lists a doubt.", "r²SCAN+rVV10": 5.2, "HSE06-D3(BJ)": 5.05, "rev-vdW-DF2": 4.48, "RPBE": 1.74, "ωB97M-V": 5.26}], "agreement": {"margin": 0.03, "all methods but RPBE": {"on_each_member's_sign": {"agree": 2, "disagree": 0}, "on_each_pair's_order": {"agree": 1, "disagree": 0}}, "all methods": {"on_each_member's_sign": {"agree": 2, "disagree": 0}, "on_each_pair's_order": {"agree": 1, "disagree": 0}}, "HSE06-D3(BJ) against r²SCAN+rVV10": {"on_each_member's_sign": {"agree": 2, "disagree": 0}, "on_each_pair's_order": {"agree": 1, "disagree": 0}, "mean_difference": -0.13, "mean_absolute_difference_as_percent_of_the_mean_size": 2.3, "mean_absolute_difference_in_changes_between_members_as_percent_of_their_mean_size": 5.8}, "rev-vdW-DF2 against r²SCAN+rVV10": {"on_each_member's_sign": {"agree": 2, "disagree": 0}, "on_each_pair's_order": {"agree": 1, "disagree": 0}, "mean_difference": -0.675, "mean_absolute_difference_as_percent_of_the_mean_size": 12.2, "mean_absolute_difference_in_changes_between_members_as_percent_of_their_mean_size": 13.0}, "ωB97M-V against r²SCAN+rVV10": {"on_each_member's_sign": {"agree": 2, "disagree": 0}, "on_each_pair's_order": {"agree": 1, "disagree": 0}, "mean_difference": 0.065, "mean_absolute_difference_as_percent_of_the_mean_size": 1.2, "mean_absolute_difference_in_changes_between_members_as_percent_of_their_mean_size": 1.4}, "RPBE against r²SCAN+rVV10": {"on_each_member's_sign": {"agree": 2, "disagree": 0}, "on_each_pair's_order": {"agree": 1, "disagree": 0}, "mean_difference": -2.92, "mean_absolute_difference_as_percent_of_the_mean_size": 52.8, "mean_absolute_difference_in_changes_between_members_as_percent_of_their_mean_size": 155.1}}}, {"quantity": "the energy of the whole removal from this site, in eV", "methods_and_checks": ["A model of a step in thermal atomic layer etching. Materials and reagents are varied systematically, so this pair needn't be a known or workable etch. Each value is the energy of its equation's right side less the left, so a large positive one is a very unfavourable step. What isn't in square brackets is a gas. Each gas is the one written molecule, though some would condense or form dimers, as those of Al and Ga do strongly. Plane-wave PAW DFT, with no zero-point terms. Learned potentials proposed the structures, r²SCAN+rVV10 converged them, and any other method is a single point on those. RPBE has no dispersion term, so can put a state that dispersion binds, as it does a large adsorbed molecule, far too high. This sort missed our check against the temperatures at which chlorosilanes and TiCl₄ begin to etch fluoride powders, which tests only an order. Over 17 cases, the energy of an atom's whole removal from one flat face in r²SCAN+rVV10 put 28 of 38 like pairs (74%) in the measured order, where the mark was 75% and chance gives 50%. Those cases rest on seven slabs, and no other ligand or sort of surface was tested. With two or more ligands on the atom, one search alone can miss a far lower form. "], "members": [{"member": "1", "note": "[surface] + Hacac → [vacancy] + SrF(acac) + HF.", "r²SCAN+rVV10": 6.29, "HSE06-D3(BJ)": 6.11, "rev-vdW-DF2": 5.8, "RPBE": 4.69, "ωB97M-V": 6.29}, {"member": "2", "note": "[surface] + 2 Hacac → [vacancy] + Sr(acac)₂ + 2 HF. Its own record lists a doubt.", "r²SCAN+rVV10": 5.81, "HSE06-D3(BJ)": 5.57, "rev-vdW-DF2": 5.4, "RPBE": 4.34, "ωB97M-V": 5.71}], "agreement": {"margin": 0.03, "all methods but RPBE": {"on_each_member's_sign": {"agree": 2, "disagree": 0}, "on_each_pair's_order": {"agree": 1, "disagree": 0}}, "all methods": {"on_each_member's_sign": {"agree": 2, "disagree": 0}, "on_each_pair's_order": {"agree": 1, "disagree": 0}}, "HSE06-D3(BJ) against r²SCAN+rVV10": {"on_each_member's_sign": {"agree": 2, "disagree": 0}, "on_each_pair's_order": {"agree": 1, "disagree": 0}, "mean_difference": -0.21, "mean_absolute_difference_as_percent_of_the_mean_size": 3.5, "mean_absolute_difference_in_changes_between_members_as_percent_of_their_mean_size": 12.5}, "rev-vdW-DF2 against r²SCAN+rVV10": {"on_each_member's_sign": {"agree": 2, "disagree": 0}, "on_each_pair's_order": {"agree": 1, "disagree": 0}, "mean_difference": -0.45, "mean_absolute_difference_as_percent_of_the_mean_size": 7.4, "mean_absolute_difference_in_changes_between_members_as_percent_of_their_mean_size": 16.7}, "ωB97M-V against r²SCAN+rVV10": {"on_each_member's_sign": {"agree": 2, "disagree": 0}, "on_each_pair's_order": {"agree": 1, "disagree": 0}, "mean_difference": -0.05, "mean_absolute_difference_as_percent_of_the_mean_size": 0.8, "mean_absolute_difference_in_changes_between_members_as_percent_of_their_mean_size": 20.8}, "RPBE against r²SCAN+rVV10": {"on_each_member's_sign": {"agree": 2, "disagree": 0}, "on_each_pair's_order": {"agree": 1, "disagree": 0}, "mean_difference": -1.53, "mean_absolute_difference_as_percent_of_the_mean_size": 25.4, "mean_absolute_difference_in_changes_between_members_as_percent_of_their_mean_size": 27.1}}}, {"quantity": "the energy of the whole removal from the bulk crystal, in eV", "methods_and_checks": ["A model of a step in thermal atomic layer etching. Materials and reagents are varied systematically, so this pair needn't be a known or workable etch. Each value is the energy of its equation's right side less the left, so a large positive one is a very unfavourable step. What isn't in square brackets is a gas. Each gas is the one written molecule, though some would condense or form dimers, as those of Al and Ga do strongly. Plane-wave PAW DFT, with no zero-point terms. Learned potentials proposed the structures, r²SCAN+rVV10 converged them, and any other method is a single point on those. RPBE has no dispersion term, so can put a state that dispersion binds, as it does a large adsorbed molecule, far too high. This sort missed our check against the temperatures at which chlorosilanes and TiCl₄ begin to etch fluoride powders, which tests only an order. Over 17 cases, the energy of an atom's whole removal from one flat face in r²SCAN+rVV10 put 28 of 38 like pairs (74%) in the measured order, where the mark was 75% and chance gives 50%. Those cases rest on seven slabs, and no other ligand or sort of surface was tested. With two or more ligands on the atom, one search alone can miss a far lower form. "], "members": [{"member": "1", "note": "[Sr's share of the crystal] + Hacac → SrF(acac) + HF.", "r²SCAN+rVV10": 4.14, "HSE06-D3(BJ)": 4.04, "rev-vdW-DF2": 3.78, "RPBE": 2.93, "ωB97M-V": 4.05}, {"member": "2", "note": "[Sr's share of the crystal] + 2 Hacac → Sr(acac)₂ + 2 HF. Its own record lists a doubt.", "r²SCAN+rVV10": 3.65, "HSE06-D3(BJ)": 3.5, "rev-vdW-DF2": 3.38, "RPBE": 2.58, "ωB97M-V": 3.47}], "agreement": {"margin": 0.03, "all methods but RPBE": {"on_each_member's_sign": {"agree": 2, "disagree": 0}, "on_each_pair's_order": {"agree": 1, "disagree": 0}}, "all methods": {"on_each_member's_sign": {"agree": 2, "disagree": 0}, "on_each_pair's_order": {"agree": 1, "disagree": 0}}, "HSE06-D3(BJ) against r²SCAN+rVV10": {"on_each_member's_sign": {"agree": 2, "disagree": 0}, "on_each_pair's_order": {"agree": 1, "disagree": 0}, "mean_difference": -0.125, "mean_absolute_difference_as_percent_of_the_mean_size": 3.2, "mean_absolute_difference_in_changes_between_members_as_percent_of_their_mean_size": 10.2}, "rev-vdW-DF2 against r²SCAN+rVV10": {"on_each_member's_sign": {"agree": 2, "disagree": 0}, "on_each_pair's_order": {"agree": 1, "disagree": 0}, "mean_difference": -0.315, "mean_absolute_difference_as_percent_of_the_mean_size": 8.1, "mean_absolute_difference_in_changes_between_members_as_percent_of_their_mean_size": 18.4}, "ωB97M-V against r²SCAN+rVV10": {"on_each_member's_sign": {"agree": 2, "disagree": 0}, "on_each_pair's_order": {"agree": 1, "disagree": 0}, "mean_difference": -0.135, "mean_absolute_difference_as_percent_of_the_mean_size": 3.5, "mean_absolute_difference_in_changes_between_members_as_percent_of_their_mean_size": 18.4}, "RPBE against r²SCAN+rVV10": {"on_each_member's_sign": {"agree": 2, "disagree": 0}, "on_each_pair's_order": {"agree": 1, "disagree": 0}, "mean_difference": -1.14, "mean_absolute_difference_as_percent_of_the_mean_size": 29.3, "mean_absolute_difference_in_changes_between_members_as_percent_of_their_mean_size": 28.6}}}, {"quantity": "the energy to take up the last ligand from another reagent, in eV", "methods_and_checks": ["A model of a step in thermal atomic layer etching. Materials and reagents are varied systematically, so this pair needn't be a known or workable etch. Each value is the energy of its equation's right side less the left, so a large positive one is a very unfavourable step. What isn't in square brackets is a gas. Each gas is the one written molecule, though some would condense or form dimers, as those of Al and Ga do strongly. Plane-wave PAW DFT, with no zero-point terms. Learned potentials proposed the structures, r²SCAN+rVV10 converged them, and any other method is a single point on those. RPBE has no dispersion term, so can put a state that dispersion binds, as it does a large adsorbed molecule, far too high. This sort missed our check against the temperatures at which chlorosilanes and TiCl₄ begin to etch fluoride powders, which tests only an order. Over 17 cases, the energy of an atom's whole removal from one flat face in r²SCAN+rVV10 put 28 of 38 like pairs (74%) in the measured order, where the mark was 75% and chance gives 50%. Those cases rest on seven slabs, and no other ligand or sort of surface was tested. With two or more ligands on the atom, one search alone can miss a far lower form. "], "members": [{"member": "1", "note": "[surface] + Sn(acac)₂ → [Sr with 1 acac] + SnF(acac).", "r²SCAN+rVV10": 0.18, "HSE06-D3(BJ)": 0.1, "rev-vdW-DF2": 0.27, "RPBE": 0.63, "ωB97M-V": 0.18}, {"member": "2", "note": "[Sr with 1 acac] + Sn(acac)₂ → [Sr with 2 acac] + SnF(acac). Its own record lists a doubt.", "r²SCAN+rVV10": -0.03, "HSE06-D3(BJ)": -0.04, "rev-vdW-DF2": 0.12, "RPBE": 0.84, "ωB97M-V": -0.02}], "agreement": {"margin": 0.03, "all methods but RPBE": {"on_each_member's_sign": {"agree": 1, "disagree": 1}, "on_each_pair's_order": {"agree": 1, "disagree": 0}}, "all methods": {"on_each_member's_sign": {"agree": 1, "disagree": 1}, "on_each_pair's_order": {"agree": 0, "disagree": 1}}, "HSE06-D3(BJ) against r²SCAN+rVV10": {"on_each_member's_sign": {"agree": 1, "disagree": 0, "too_close_to_tell": 1}, "on_each_pair's_order": {"agree": 1, "disagree": 0}, "mean_difference": -0.045, "mean_absolute_difference_as_percent_of_the_mean_size": 42.9, "mean_absolute_difference_in_changes_between_members_as_percent_of_their_mean_size": 33.3}, "rev-vdW-DF2 against r²SCAN+rVV10": {"on_each_member's_sign": {"agree": 1, "disagree": 0, "too_close_to_tell": 1}, "on_each_pair's_order": {"agree": 1, "disagree": 0}, "mean_difference": 0.12, "mean_absolute_difference_as_percent_of_the_mean_size": 114.3, "mean_absolute_difference_in_changes_between_members_as_percent_of_their_mean_size": 28.6}, "ωB97M-V against r²SCAN+rVV10": {"on_each_member's_sign": {"agree": 1, "disagree": 0, "too_close_to_tell": 1}, "on_each_pair's_order": {"agree": 1, "disagree": 0}, "mean_difference": 0.005, "mean_absolute_difference_as_percent_of_the_mean_size": 4.8, "mean_absolute_difference_in_changes_between_members_as_percent_of_their_mean_size": 4.8}, "RPBE against r²SCAN+rVV10": {"on_each_member's_sign": {"agree": 1, "disagree": 0, "too_close_to_tell": 1}, "on_each_pair's_order": {"agree": 0, "disagree": 1}, "mean_difference": 0.66, "mean_absolute_difference_as_percent_of_the_mean_size": 628.6, "mean_absolute_difference_in_changes_between_members_as_percent_of_their_mean_size": 200.0}}}, {"quantity": "the energy of the whole removal from this site by that reagent, in eV", "methods_and_checks": ["A model of a step in thermal atomic layer etching. Materials and reagents are varied systematically, so this pair needn't be a known or workable etch. Each value is the energy of its equation's right side less the left, so a large positive one is a very unfavourable step. What isn't in square brackets is a gas. Each gas is the one written molecule, though some would condense or form dimers, as those of Al and Ga do strongly. Plane-wave PAW DFT, with no zero-point terms. Learned potentials proposed the structures, r²SCAN+rVV10 converged them, and any other method is a single point on those. RPBE has no dispersion term, so can put a state that dispersion binds, as it does a large adsorbed molecule, far too high. This sort missed our check against the temperatures at which chlorosilanes and TiCl₄ begin to etch fluoride powders, which tests only an order. Over 17 cases, the energy of an atom's whole removal from one flat face in r²SCAN+rVV10 put 28 of 38 like pairs (74%) in the measured order, where the mark was 75% and chance gives 50%. Those cases rest on seven slabs, and no other ligand or sort of surface was tested. With two or more ligands on the atom, one search alone can miss a far lower form. "], "members": [{"member": "1", "note": "[surface] + Sn(acac)₂ → [vacancy] + SrF(acac) + SnF(acac).", "r²SCAN+rVV10": 6.06, "HSE06-D3(BJ)": 5.88, "rev-vdW-DF2": 5.54, "RPBE": 4.12, "ωB97M-V": 6.14}, {"member": "2", "note": "[surface] + 2 Sn(acac)₂ → [vacancy] + Sr(acac)₂ + 2 SnF(acac). Its own record lists a doubt.", "r²SCAN+rVV10": 5.35, "HSE06-D3(BJ)": 5.11, "rev-vdW-DF2": 4.87, "RPBE": 3.21, "ωB97M-V": 5.42}], "agreement": {"margin": 0.03, "all methods but RPBE": {"on_each_member's_sign": {"agree": 2, "disagree": 0}, "on_each_pair's_order": {"agree": 1, "disagree": 0}}, "all methods": {"on_each_member's_sign": {"agree": 2, "disagree": 0}, "on_each_pair's_order": {"agree": 1, "disagree": 0}}, "HSE06-D3(BJ) against r²SCAN+rVV10": {"on_each_member's_sign": {"agree": 2, "disagree": 0}, "on_each_pair's_order": {"agree": 1, "disagree": 0}, "mean_difference": -0.21, "mean_absolute_difference_as_percent_of_the_mean_size": 3.7, "mean_absolute_difference_in_changes_between_members_as_percent_of_their_mean_size": 8.5}, "rev-vdW-DF2 against r²SCAN+rVV10": {"on_each_member's_sign": {"agree": 2, "disagree": 0}, "on_each_pair's_order": {"agree": 1, "disagree": 0}, "mean_difference": -0.5, "mean_absolute_difference_as_percent_of_the_mean_size": 8.8, "mean_absolute_difference_in_changes_between_members_as_percent_of_their_mean_size": 5.6}, "ωB97M-V against r²SCAN+rVV10": {"on_each_member's_sign": {"agree": 2, "disagree": 0}, "on_each_pair's_order": {"agree": 1, "disagree": 0}, "mean_difference": 0.075, "mean_absolute_difference_as_percent_of_the_mean_size": 1.3, "mean_absolute_difference_in_changes_between_members_as_percent_of_their_mean_size": 1.4}, "RPBE against r²SCAN+rVV10": {"on_each_member's_sign": {"agree": 2, "disagree": 0}, "on_each_pair's_order": {"agree": 1, "disagree": 0}, "mean_difference": -2.04, "mean_absolute_difference_as_percent_of_the_mean_size": 35.8, "mean_absolute_difference_in_changes_between_members_as_percent_of_their_mean_size": 28.2}}}]}